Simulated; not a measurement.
{"formula": "CrN", "space_group": "Fm-3m", "property": "the band gap as a Kohn–Sham gap plus an explicit derivative discontinuity", "method": {"name": "the GLLB-SC potential, starting from the crystal as relaxed in r²SCAN", "program": "GPAW 26.7.0", "in_general": "Kuisma and colleagues' potential (2010) models exact exchange, and jumps when an electron is added. It runs self-consistently on the ground state's structure, in any antiferromagnetic order, without spin–orbit coupling. Against measured gaps (Tran and Blaha's list, 2017), at measured cells, ours err by 0.35 eV without bias for 29 common s–p semiconductors. They average 0.8 eV too high for 19 wide-gap insulators, and 0.9 too low for four copper(I) compounds. GPAW gives the levels and the discontinuity, and our own scripts find the band edges. Any check in JDFTx uses pseudopotentials from an atomic solver of our own, since it can't read GPAW's files."}, "values": {"band_gap_in_GLLB-SC_in_eV": null, "excess_of_the_least_direct_gap_over_the_band_gap_in_GLLB-SC_in_eV": null}, "structure": {"cell": {"a": 4.142}, "sites": [["Cr", "4a", 0, 0, 0], ["N", "4b", 0.5, 0.5, 0.5]], "relaxed_in": "r²SCAN", "starting_structure": "a measured one from the Crystallography Open Database"}, "notes_on_the_results": {"notes": ["Band gap in GLLB-SC, by GPAW, on the structure and in the magnetic order that r²SCAN gave: not settled, since it ended without a gap, and its open shell may be in other orbitals than the ground state's: it began from free atoms.", "Moments within atomic spheres in GLLB-SC: Cr 3.30 μB (r²SCAN has 2.33)."]}, "run_times": {"this_calculation": ["GPAW, GLLB-SC ground state and band-edge search (8 atoms, 240 k-points, spin-polarised): 5.3 min on 16 vCPUs (Intel Xeon)."]}}